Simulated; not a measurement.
{"formula": "Ge(SO3)2", "space_group": "P2_1/c", "property": "point defect", "of": {"defect": "interstitial Li"}, "method": {"name": "r²SCAN supercell at one k-point, searched from several starting structures in PBEsol, corrected for its size, and set against HSE06's band edges", "program": "VASP 6.6.1, with our DFT code for the band edges and the permittivity, and pydefect 0.10.1 for the correction"}, "notes": ["Charges from +1 to −1 were calculated, in a supercell of 72 atoms whose images lie 9.8 Å apart. There, at one mean-value k-point, away from Γ, VASP relaxed seven defect structures with PBEsol, and then, with r²SCAN, the best at each charge that the defect held. A relaxation stops, often at its first step in the second functional, once it is predicted to gain under 4 meV more in the first or 8 meV in the second, and that gain is counted. One that runs out of steps may have up to 50 meV left. The size correction (after Kumagai and Oba) uses a static permittivity of 6.0 to 8.7 by axis.", "Only its likeliest places were calculated, so a lower one may have been missed. Only the nearest neighbours are listed, so longer bonds may be left out. HSE06 often makes so wide a gap too narrow, by a few tenths of an eV or, in the widest, by over 2 eV, so levels may lie further from one edge or both than is given, and one just inside the true gap may be missed. The edges' error also passes into the formation energies of charged states, and of those with a shallow or localised carrier.", "The remaining notes are on the crystal's structure and ground state.", "The gap in r²SCAN is typically 20 to 30% too narrow, by our tests."], "caution": "Some of these results are doubtful; see the notes after them.", "values": {"host_band_gap_eV": 5.07, "stable_charges": null, "transition_levels": [{"charges": "+1/0", "above_valence_band_eV": null, "below_conduction_band_eV": null}], "formation_energy_with_fermi_level_at_valence_band_top_eV": {"+1": -1.28, "0": null}, "formation_energy_with_fermi_level_in_mid_gap_eV": 1.26, "growth_for_these_energies": {"favours_the_defect": "most", "chemical_potentials_from_elements_at_0_K_eV": {"Li": -4.02}, "in_equilibrium_with": ["the phases into which the crystal would decompose, in its place", "elemental S", "solid GeO₂ from the Materials Project", "solid Ge(SO₄)₂ from our own calculations", "solid Li₂S₂O₇ from the Materials Project"]}, "unpaired_electrons": {"+1": 0, "0": 1}}, "structure": {"cell": {"a": 4.907, "b": 6.643, "c": 8.67, "beta": 123.88}, "sites": [["Ge", "2a", 0, 0, 0], ["S", "4e", 0.32, 0.1866, 0.8086], ["O", "4e", 0.206, 0.0934, 0.2457], ["O", "4e", 0.2771, 0.1717, 0.9733], ["O", "4e", 0.3035, 0.7152, 0.5857]], "relaxed_in": "r²SCAN", "starting_structure": "a guess, made by putting other elements into another crystal's structure, and relaxing or resizing it with learned potentials"}, "ground_state": {"method": "r²SCAN", "program": "our DFT code", "energy_above_hull_meV_per_atom": 32, "magnetic_order": "none"}, "notes_on_the_results": {"notes": ["Aligned by the mean electrostatic potential, HSE06's valence-band top lies 0.72 eV below r²SCAN's, and its conduction-band bottom 0.35 eV above r²SCAN's, whose gap is 4.00 eV with the supercell's settings. Unless it is said below, a deep level stays put while those edges move, so its depth changes by that edge's shift.", "At a charge of +1, it has 4 O at 2.17 to 2.36 Å and 1 S at 2.60 Å. At a charge of −1, it has 4 O at 1.93 to 2.27 Å, and 2 O atoms have moved 0.9 Å off their sites. At a charge of 0 the defect has the localised electron. 40% of its orbital is on one Ge, with 47% in all on six O nearby. The Ge's 6 bonds to O, of 1.87 to 1.93 Å, lengthen by between 0.07 and 0.27 Å.", "These energies put the crystal 32 meV per atom above its competing phases of other formulas, so it is taken as level with them, which narrows the chemical potentials' range or fixes them. From its element at 0 K, whatever else that would form, it costs 4.02 eV less.", "The following capture's numbers are only for information, and aren't settled, since the energy of one of its two charges isn't. At a charge of 0 the defect can capture a hole from the valence-band top, which frees 3.88 eV. The atoms then move, by 3.2 amu^½ Å in mass-weighted distance, and give 1.77 eV to phonons, so the emission peaks at 2.11 eV. Of that relaxation, 0.33 eV is the correction for the cell's size, mostly for the ions' polarisation beyond it. The motion and its forces are only those within the cell. By the forces that set off that motion, the phonons' mean energy is 70 meV, and so the Huang–Rhys factor is 25. That makes the band 0.83 eV wide at half its height in the cold, and 0.89 eV at 300 K. The two states' parabolas cross 0.63 eV up, which is the classical barrier to capture without light. Any error in HSE06's gap passes into these energies.", "At a charge of −1 the defect has more electrons than its kind usually holds. The extra electrons may be trapped on the host's atoms beside it, and no run shows whether they would be lower if trapped far away.", "At a charge of 0 the electron is loosely trapped. In our tests such ones came out up to 1.1 eV deeper than in HSE06, so that charge's energy and levels aren't settled. A charge more negative than 0 would be unusual for this defect, and isn't counted. Whether a charge more negative than 0 is stable isn't known, since that turns on an energy that this method can't give.", "These numbers aren't settled, and are only for information. The charges that came out stable are +1, 0 and −1. With the Fermi level at the valence-band top, the formation energy came out at 2.60 eV at a charge of 0 and 7.01 eV at −1. A localised carrier's energy is from an orbital of the distorted cell without it, and moves with its band edge from r²SCAN to HSE06. Counted from the valence-band top, the runs put the level (+1/0) at 3.88 eV and the level (0/−1) at 4.41 eV.", "O₂ is taken as no richer than at 1000 K and 1 bar, and all else is at 0 K. With the Fermi level less than 1.28 eV above the valence-band top its energy is below zero, so it would form until it had pushed the Fermi level back."], "on_the_method": {"known_error": "This sort of defect wasn't checked systematically, but donors' levels deeper than 0.1 eV were 0.4 eV from measured ones on average, and anion vacancies' 0.6 eV; formation energies were 0.5 eV off for Schottky and Frenkel pairs, nearly all in halides, and a like calculation of neutral oxygen vacancies was 0.8 eV off."}}, "run_times": {"this_property": ["Our DFT code, r²SCAN single point (18 atoms, 48 k-points): 13 s on 4 vCPUs (Intel Xeon).", "Our DFT code, HSE06 single point with band energies (18 atoms, 24 k-points, bands at 1 k-point): 39 s on 16 vCPUs (AMD EPYC).", "Our DFT code, r²SCAN single point with band energies (18 atoms, 72 k-points, bands at 4 k-points): 13 s on 4 vCPUs (AMD EPYC).", "Our DFT code, r²SCAN DFPT Γ-point phonons, permittivity and Born charges with their ground state (18 atoms, 48 k-points, further k-points of its own for the field's response): 35 s on 16 vCPUs (AMD EPYC).", "pydefect, finite-size charge corrections, 13 runs: 2 to 4 s each on 4 vCPUs (AMD EPYC), summing to 35 s.", "Its runs, timed or not, include those on the perfect crystal, and any on an element, but not those behind its hull of competing phases."]}}